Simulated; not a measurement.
{"material": "amorphous Be₀.₈Ti₀.₂O₁.₀₃N₀.₁₁ on GaN", "family": "amorphous insulators on GaN and silicon carbide", "design": {"channel": "GaN", "host": "Be", "guest": "Ti", "share": 0.2, "nitrogen": 0.1}, "what": "one periodic stack of amorphous Be₀.₈Ti₀.₂O₁.₀₃N₀.₁₁ and GaN(0001), with two interfaces", "formula": "Be52Ga120Ti13H18N128O75", "method": "Quenched from the melt with the learned potential PET-MAD, and partly relaxed in r²SCAN with the channel's inner planes held. The barriers use this stack's line-up, HSE06 edges for the channel, and dielectric-dependent PBE0 edges for the vibrating glass. The channel is two mirrored halves, whose backs are capped with hydrogen and face each other across a gap.", "check_against_measurements": {"summary": "Barriers for holes were compared with 18 photoemission values from three groups, mostly of simple oxides on GaN. A change of insulator within one group's values was 0.63 eV off, against 1.03 eV for predicting no change, but among the metal oxides alone it was hardly better than predicting no change. Barriers for electrons failed the same check (1.6 eV off, no better than no change), and oxynitrides, the interface's own dipole and the other properties are unchecked.", "properties": {"barrier for holes": {"bar": "missed, with an error in a change of 0.63 eV, where 0.5 was allowed and predicting no change gives 1.03", "least_change_taken_as_resolved": "0.65 eV"}}, "failed": {"barrier for electrons": "an error in a change of 1.63 eV, against a bar of 0.50 and 1.60 for predicting no change"}}, "known_limit": "Against 12 measured cases on GaN and SiC, ten of this method's conduction edges were within about 0.8 eV, as often high as low. MgO's was about 3 eV too low, and that of an oxide of Al and Ti 1.5 eV too high. So a change in the barrier for electrons between insulators was no better than predicting none.", "caveats": ["By our own rule, a cell is partly crystallised if its cations' strongest Bragg peak is over half a perfect crystal's. Glassy ones have 0.15 to 0.4 of it, and some lie between.", "The hybrid's gaps of these glasses can miss those of real films by about 2 eV either way. Silica's is 9.9 eV against a measured 8.9 (Afanas'ev and Stesmans, 2000), and MgO's barriers on GaN are 2.3 eV for holes and 0.1 for electrons, against a measured 1.2 and 2.8 (Supardan and colleagues, 2019)."], "quench_ps": 14.7, "partly_crystallised": false, "strongest_bragg_peak_of_the_cations": 0.204, "barriers_ev": {"electrons": 1.287, "holes": 1.157}, "r2scan_gap_at_one_k_point_ev": 1.816, "largest_force_left_ev_angstrom": 0.097, "structure_from_learned_potential": {"lattice_angstrom": [[9.567, 5.524, 0.0], [-9.567, 5.524, 0.0], [0.0, 0.0, 44.992]], "sites_fractional": [["Ga", 0.9978, 0.4973, 0.6225], ["Ga", 0.1737, 0.8358, 0.6224], ["Ga", 0.0004, 0.9946, 0.6248], ["Ga", 0.1617, 0.3302, 0.6225], ["Ga", 0.3338, 0.6638, 0.6229], ["Ga", 0.3336, 0.1719, 0.6236], ["Ga", 0.5022, 0.5015, 0.6216], ["Ga", 0.6678, 0.8329, 0.6234], ["Ga", 0.4982, 0.0022, 0.6229], ["Ga", 0.6644, 0.3312, 0.6233], ["Ga", 0.8395, 0.6662, 0.6232], ["Ga", 0.8345, 0.1681, 0.6227], ["N", 0.1666, 0.6652, 0.6095], ["N", 0.3348, 0.0055, 0.6087], ["N", 0.1622, 0.1617, 0.6096], ["N", 0.3318, 0.4959, 0.6088], ["N", 0.5014, 0.8348, 0.6098], ["N", 0.5005, 0.3335, 0.6081], ["N", 0.6729, 0.6691, 0.6093], ["N", 0.8365, 0.0007, 0.6104], ["N", 0.6668, 0.1652, 0.609], ["N", 0.8313, 0.498, 0.6087], ["N", 0.0039, 0.8326, 0.6091], ["N", 0.9983, 0.3327, 0.6079], ["Ga", 0.1665, 0.6663, 0.5659], ["Ga", 0.3337, 0.0013, 0.5656], ["Ga", 0.1659, 0.1655, 0.5661], ["Ga", 0.3329, 0.4992, 0.5656], ["Ga", 0.5004, 0.8338, 0.5661], ["Ga", 0.5001, 0.333, 0.5654], ["Ga", 0.668, 0.6671, 0.5658], ["Ga", 0.8344, 0.0004, 0.5663], ["Ga", 0.6668, 0.1667, 0.5657], ["Ga", 0.8328, 0.4996, 0.5656], ["Ga", 0.0004, 0.8335, 0.5658], ["Ga", 0.9997, 0.3332, 0.5652], ["N", 0.0, 0.5, 0.5517], ["N", 0.1667, 0.8333, 0.5517], ["N", 0.0, 0.0, 0.5517], ["N", 0.1667, 0.3333, 0.5517], ["N", 0.3333, 0.6667, 0.5517], ["N", 0.3333, 0.1667, 0.5517], ["N", 0.5, 0.5, 0.5517], ["N", 0.6667, 0.8333, 0.5517], ["N", 0.5, 0.0, 0.5517], ["N", 0.6667, 0.3333, 0.5517], ["N", 0.8333, 0.6667, 0.5517], ["N", 0.8333, 0.1667, 0.5517], ["Ga", 0.0, 0.5, 0.5082], ["Ga", 0.1667, 0.8333, 0.5082], ["Ga", 0.0, 0.0, 0.5082], ["Ga", 0.1667, 0.3333, 0.5082], ["Ga", 0.3333, 0.6667, 0.5082], ["Ga", 0.3333, 0.1667, 0.5082], ["Ga", 0.5, 0.5, 0.5082], ["Ga", 0.6667, 0.8333, 0.5082], ["Ga", 0.5, 0.0, 0.5082], ["Ga", 0.6667, 0.3333, 0.5082], ["Ga", 0.8333, 0.6667, 0.5082], ["Ga", 0.8333, 0.1667, 0.5082], ["N", 0.1667, 0.6667, 0.4939], ["N", 0.3333, 1.0, 0.4939], ["N", 0.1667, 0.1667, 0.4939], ["N", 0.3333, 0.5, 0.4939], ["N", 0.5, 0.8333, 0.4939], ["N", 0.5, 0.3333, 0.4939], ["N", 0.6667, 0.6667, 0.4939], ["N", 0.8333, 1.0, 0.4939], ["N", 0.6667, 0.1667, 0.4939], ["N", 0.8333, 0.5, 0.4939], ["N", 0.0, 0.8333, 0.4939], ["N", 1.0, 0.3333, 0.4939], ["Ga", 0.1667, 0.6667, 0.4504], ["Ga", 0.3333, 1.0, 0.4504], ["Ga", 0.1667, 0.1667, 0.4504], ["Ga", 0.3333, 0.5, 0.4504], ["Ga", 0.5, 0.8333, 0.4504], ["Ga", 0.5, 0.3333, 0.4504], ["Ga", 0.6667, 0.6667, 0.4504], ["Ga", 0.8333, 1.0, 0.4504], ["Ga", 0.6667, 0.1667, 0.4504], ["Ga", 0.8333, 0.5, 0.4504], ["Ga", 0.0, 0.8333, 0.4504], ["Ga", 1.0, 0.3333, 0.4504], ["N", 0.0, 0.5, 0.4362], ["N", 0.1667, 0.8333, 0.4362], ["N", 0.0, 0.0, 0.4362], ["N", 0.1667, 0.3333, 0.4362], ["N", 0.3333, 0.6667, 0.4362], ["N", 0.3333, 0.1667, 0.4362], ["N", 0.5, 0.5, 0.4362], ["N", 0.6667, 0.8333, 0.4362], ["N", 0.5, 0.0, 0.4362], ["N", 0.6667, 0.3333, 0.4362], ["N", 0.8333, 0.6667, 0.4362], ["N", 0.8333, 0.1667, 0.4362], ["Ga", 0.0, 0.5, 0.3927], ["Ga", 0.1667, 0.8333, 0.3927], ["Ga", 0.0, 0.0, 0.3927], ["Ga", 0.1667, 0.3333, 0.3927], ["Ga", 0.3333, 0.6667, 0.3927], ["Ga", 0.3333, 0.1667, 0.3927], ["Ga", 0.5, 0.5, 0.3927], ["Ga", 0.6667, 0.8333, 0.3927], ["Ga", 0.5, 0.0, 0.3927], ["Ga", 0.6667, 0.3333, 0.3927], ["Ga", 0.8333, 0.6667, 0.3927], ["Ga", 0.8333, 0.1667, 0.3927], ["N", 0.1667, 0.6667, 0.3785], ["N", 0.3333, 1.0, 0.3785], ["N", 0.1667, 0.1667, 0.3785], ["N", 0.3333, 0.5, 0.3785], ["N", 0.5, 0.8333, 0.3785], ["N", 0.5, 0.3333, 0.3785], ["N", 0.6667, 0.6667, 0.3785], ["N", 0.8333, 1.0, 0.3785], ["N", 0.6667, 0.1667, 0.3785], ["N", 0.8333, 0.5, 0.3785], ["N", 0.0, 0.8333, 0.3785], ["N", 1.0, 0.3333, 0.3785], ["H", 0.3333, 1.0, 0.3558], ["H", 0.1667, 0.1667, 0.3558], ["H", 0.3333, 0.5, 0.3558], ["H", 0.5, 0.8333, 0.3558], ["H", 0.6667, 0.6667, 0.3558], ["H", 0.6667, 0.1667, 0.3558], ["H", 0.8333, 0.5, 0.3558], ["H", 0.0, 0.8333, 0.3558], ["H", 1.0, 0.3333, 0.3558], ["Ga", 0.0033, 0.4972, 0.9998], ["Ga", 0.1712, 0.8268, 0.9973], ["Ga", 0.0078, 0.0028, 0.0031], ["Ga", 0.1722, 0.3336, 0.0012], ["Ga", 0.335, 0.6638, 0.0013], ["Ga", 0.3362, 0.1665, 0.002], ["Ga", 0.5036, 0.4989, 0.9989], ["Ga", 0.6641, 0.8292, 0.0002], ["Ga", 0.5029, 0.9985, 0.9999], ["Ga", 0.6623, 0.3249, 0.998], ["Ga", 0.8354, 0.6739, 0.9992], ["Ga", 0.8363, 0.1663, 0.0005], ["N", 0.1675, 0.6635, 0.0147], ["N", 0.3343, 0.9959, 0.0132], ["N", 0.1716, 0.1692, 0.0165], ["N", 0.3372, 0.4991, 0.015], ["N", 0.4994, 0.8321, 0.0151], ["N", 0.5042, 0.3341, 0.0145], ["N", 0.6676, 0.6653, 0.0152], ["N", 0.8341, 0.9974, 0.0135], ["N", 0.6691, 0.1645, 0.0147], ["N", 0.8323, 0.4989, 0.0107], ["N", 0.0079, 0.8327, 0.0138], ["N", 0.003, 0.3305, 0.0147], ["Ga", 0.1669, 0.6667, 0.0576], ["Ga", 0.3331, 0.9985, 0.0572], ["Ga", 0.1678, 0.1677, 0.0589], ["Ga", 0.3344, 0.5, 0.0579], ["Ga", 0.5, 0.8333, 0.0579], ["Ga", 0.5012, 0.3344, 0.0576], ["Ga", 0.6664, 0.6662, 0.0577], ["Ga", 0.8327, 0.9995, 0.0576], ["Ga", 0.6667, 0.1666, 0.0576], ["Ga", 0.8327, 0.4997, 0.0563], ["Ga", 0.0015, 0.8324, 0.0574], ["Ga", 0.0007, 0.3331, 0.0579], ["N", 0.0, 0.5, 0.072], ["N", 0.1667, 0.8333, 0.072], ["N", 0.0, 0.0, 0.072], ["N", 0.1667, 0.3333, 0.072], ["N", 0.3333, 0.6667, 0.072], ["N", 0.3333, 0.1667, 0.072], ["N", 0.5, 0.5, 0.072], ["N", 0.6667, 0.8333, 0.072], ["N", 0.5, 0.0, 0.072], ["N", 0.6667, 0.3333, 0.072], ["N", 0.8333, 0.6667, 0.072], ["N", 0.8333, 0.1667, 0.072], ["Ga", 0.0, 0.5, 0.1154], ["Ga", 0.1667, 0.8333, 0.1154], ["Ga", 0.0, 0.0, 0.1154], ["Ga", 0.1667, 0.3333, 0.1154], ["Ga", 0.3333, 0.6667, 0.1154], ["Ga", 0.3333, 0.1667, 0.1154], ["Ga", 0.5, 0.5, 0.1154], ["Ga", 0.6667, 0.8333, 0.1154], ["Ga", 0.5, 0.0, 0.1154], ["Ga", 0.6667, 0.3333, 0.1154], ["Ga", 0.8333, 0.6667, 0.1154], ["Ga", 0.8333, 0.1667, 0.1154], ["N", 0.1667, 0.6667, 0.1297], ["N", 0.3333, 1.0, 0.1297], ["N", 0.1667, 0.1667, 0.1297], ["N", 0.3333, 0.5, 0.1297], ["N", 0.5, 0.8333, 0.1297], ["N", 0.5, 0.3333, 0.1297], ["N", 0.6667, 0.6667, 0.1297], ["N", 0.8333, 1.0, 0.1297], ["N", 0.6667, 0.1667, 0.1297], ["N", 0.8333, 0.5, 0.1297], ["N", 0.0, 0.8333, 0.1297], ["N", 1.0, 0.3333, 0.1297], ["Ga", 0.1667, 0.6667, 0.1732], ["Ga", 0.3333, 1.0, 0.1732], ["Ga", 0.1667, 0.1667, 0.1732], ["Ga", 0.3333, 0.5, 0.1732], ["Ga", 0.5, 0.8333, 0.1732], ["Ga", 0.5, 0.3333, 0.1732], ["Ga", 0.6667, 0.6667, 0.1732], ["Ga", 0.8333, 1.0, 0.1732], ["Ga", 0.6667, 0.1667, 0.1732], ["Ga", 0.8333, 0.5, 0.1732], ["Ga", 0.0, 0.8333, 0.1732], ["Ga", 1.0, 0.3333, 0.1732], ["N", 0.0, 0.5, 0.1874], ["N", 0.1667, 0.8333, 0.1874], ["N", 0.0, 0.0, 0.1874], ["N", 0.1667, 0.3333, 0.1874], ["N", 0.3333, 0.6667, 0.1874], ["N", 0.3333, 0.1667, 0.1874], ["N", 0.5, 0.5, 0.1874], ["N", 0.6667, 0.8333, 0.1874], ["N", 0.5, 0.0, 0.1874], ["N", 0.6667, 0.3333, 0.1874], ["N", 0.8333, 0.6667, 0.1874], ["N", 0.8333, 0.1667, 0.1874], ["Ga", 0.0, 0.5, 0.2309], ["Ga", 0.1667, 0.8333, 0.2309], ["Ga", 0.0, 0.0, 0.2309], ["Ga", 0.1667, 0.3333, 0.2309], ["Ga", 0.3333, 0.6667, 0.2309], ["Ga", 0.3333, 0.1667, 0.2309], ["Ga", 0.5, 0.5, 0.2309], ["Ga", 0.6667, 0.8333, 0.2309], ["Ga", 0.5, 0.0, 0.2309], ["Ga", 0.6667, 0.3333, 0.2309], ["Ga", 0.8333, 0.6667, 0.2309], ["Ga", 0.8333, 0.1667, 0.2309], ["N", 0.1667, 0.6667, 0.2451], ["N", 0.3333, 1.0, 0.2451], ["N", 0.1667, 0.1667, 0.2451], ["N", 0.3333, 0.5, 0.2451], ["N", 0.5, 0.8333, 0.2451], ["N", 0.5, 0.3333, 0.2451], ["N", 0.6667, 0.6667, 0.2451], ["N", 0.8333, 1.0, 0.2451], ["N", 0.6667, 0.1667, 0.2451], ["N", 0.8333, 0.5, 0.2451], ["N", 0.0, 0.8333, 0.2451], ["N", 1.0, 0.3333, 0.2451], ["H", 0.3333, 1.0, 0.2678], ["H", 0.1667, 0.1667, 0.2678], ["H", 0.3333, 0.5, 0.2678], ["H", 0.5, 0.8333, 0.2678], ["H", 0.6667, 0.6667, 0.2678], ["H", 0.6667, 0.1667, 0.2678], ["H", 0.8333, 0.5, 0.2678], ["H", 0.0, 0.8333, 0.2678], ["H", 1.0, 0.3333, 0.2678], ["O", 0.4759, 0.3043, 0.9138], ["Be", 0.015, 0.2284, 0.7681], ["Be", 0.8674, 0.9552, 0.8808], ["Be", 0.2118, 0.2567, 0.6803], ["Be", 0.0472, 0.8227, 0.6767], ["O", 0.8304, 0.1855, 0.6647], ["O", 0.6711, 0.6606, 0.915], ["Be", 0.3583, 0.2104, 0.8276], ["O", 0.9673, 0.17, 0.7998], ["Be", 0.6912, 0.6822, 0.8823], ["O", 0.4088, 0.2114, 0.86], ["O", 0.9807, 0.5992, 0.7886], ["Be", 0.0668, 0.5173, 0.7151], ["Be", 0.0044, 0.4731, 0.7918], ["O", 0.4695, 0.8407, 0.9152], ["N", 0.3471, 0.0091, 0.9145], ["Ti", 0.3349, 0.7097, 0.8242], ["O", 0.7043, 0.1372, 0.914], ["Be", 0.6734, 0.1592, 0.9471], ["O", 0.4577, 0.2734, 0.7217], ["Be", 0.66, 0.6847, 0.9492], ["O", 0.5291, 0.9869, 0.9591], ["Be", 0.237, 0.6301, 0.8828], ["O", 0.4837, 0.0228, 0.6639], ["Be", 0.0762, 0.446, 0.8975], ["O", 0.7545, 0.9361, 0.8205], ["O", 0.6103, 0.9788, 0.8651], ["N", 0.6532, 0.327, 0.6656], ["O", 0.1837, 0.1854, 0.914], ["O", 0.4953, 0.8708, 0.8127], ["Be", 0.1206, 0.7353, 0.7871], ["Be", 0.8455, 0.1366, 0.9233], ["Ti", 0.7391, 0.9744, 0.7363], ["O", 0.1564, 0.6003, 0.9114], ["O", 0.2195, 0.797, 0.8147], ["O", 0.9526, 0.347, 0.7688], ["N", 0.7321, 0.2649, 0.7203], ["O", 0.401, 0.7518, 0.7601], ["Be", 0.3488, 0.5125, 0.9502], ["O", 0.3466, 0.6616, 0.6627], ["Be", 0.9895, 0.3249, 0.6764], ["O", 0.1642, 0.7825, 0.7537], ["O", 0.1388, 0.4934, 0.865], ["O", 0.3325, 0.176, 0.9615], ["Be", 0.5048, 0.8699, 0.7791], ["O", 0.6856, 0.4914, 0.7088], ["O", 0.521, 0.513, 0.6622], ["Be", 0.1728, 0.6343, 0.9457], ["Ti", 0.3069, 0.4473, 0.7903], ["O", 0.792, 0.8114, 0.8659], ["Be", 0.1978, 0.1777, 0.9507], ["O", 0.6287, 0.805, 0.9599], ["O", 0.0065, 0.0778, 0.8667], ["Be", 0.5024, 0.9589, 0.728], ["Be", 0.235, 0.94, 0.8284], ["Be", 0.9766, 0.3409, 0.9458], ["O", 0.894, 0.1364, 0.7429], ["O", 0.8244, 0.7403, 0.9614], ["O", 0.3539, 0.9196, 0.7161], ["O", 0.3592, 0.7449, 0.8639], ["O", 0.6134, 0.2572, 0.9589], ["Be", 0.3623, 0.1106, 0.7776], ["O", 0.1805, 0.9727, 0.8578], ["O", 0.8972, 0.6693, 0.6643], ["Ti", 0.5533, 0.5252, 0.8296], ["O", 0.0516, 0.0444, 0.9632], ["O", 0.5289, 0.2076, 0.7744], ["Be", 0.5835, 0.8194, 0.6897], ["N", 0.0181, 0.2966, 0.9137], ["O", 0.3681, 0.3443, 0.8116], ["Be", 0.0282, 0.1461, 0.8995], ["O", 0.0761, 0.8666, 0.7117], ["Be", 0.882, 0.2473, 0.7993], ["Be", 0.0204, 0.9731, 0.7051], ["Be", 0.2759, 0.7374, 0.7406], ["O", 0.1181, 0.3041, 0.6625], ["Be", 0.0089, 0.7281, 0.7339], ["Be", 0.635, 0.9467, 0.8328], ["Be", 0.5687, 0.2821, 0.8554], ["Ti", 0.2648, 0.2338, 0.7335], ["O", 0.1714, 0.5195, 0.8052], ["O", 0.2078, 0.3381, 0.9601], ["Be", 0.8521, 0.5989, 0.7753], ["O", 0.6763, 0.8035, 0.7566], ["O", 0.3277, 0.4726, 0.9144], ["Be", 0.6144, 0.1314, 0.7805], ["Ti", 0.5077, 0.3677, 0.6823], ["Be", 0.6658, 0.1224, 0.8815], ["Be", 0.1832, 0.3326, 0.9229], ["Be", 0.4907, 0.8587, 0.8824], ["Be", 0.5008, 0.8111, 0.9473], ["O", 0.8385, 0.2026, 0.9594], ["Be", 0.2228, 0.9265, 0.7333], ["O", 0.1311, 0.1325, 0.7067], ["O", 0.9678, 0.9246, 0.82], ["N", 0.5073, 0.6878, 0.7113], ["O", 0.8506, 0.8946, 0.7146], ["O", 0.2228, 0.6103, 0.7195], ["Be", 0.4512, 0.9607, 0.928], ["O", 0.1811, 0.7875, 0.9567], ["Ti", 0.3452, 0.5687, 0.6963], ["O", 0.6094, 0.3768, 0.8264], ["O", 0.7057, 0.6628, 0.8159], ["O", 0.0399, 0.4887, 0.96], ["N", 0.8755, 0.0059, 0.9149], ["Be", 0.8255, 0.8754, 0.6797], ["Ti", 0.4999, 0.4788, 0.9162], ["O", 0.9659, 0.4576, 0.6627], ["Be", 0.7949, 0.7794, 0.743], ["O", 0.315, 0.0753, 0.8094], ["Ti", 0.9364, 0.9035, 0.9367], ["Be", 0.895, 0.2856, 0.7349], ["N", 0.5075, 0.5209, 0.9572], ["Ti", 0.8395, 0.5017, 0.6848], ["O", 0.1819, 0.2912, 0.7622], ["N", 0.6262, 0.9751, 0.7053], ["Ti", 0.6705, 0.158, 0.6844], ["O", 0.5658, 0.5415, 0.8691], ["O", 0.9676, 0.582, 0.7162], ["Ti", 0.6387, 0.3499, 0.7368], ["O", 0.4184, 0.5951, 0.8202], ["Be", 0.4725, 0.2329, 0.9438], ["O", 0.3322, 0.2255, 0.663], ["Be", 0.5038, 0.6835, 0.748], ["Be", 0.3401, 0.9266, 0.6806], ["O", 0.2634, 0.0709, 0.7506], ["O", 0.8811, 0.7159, 0.7526], ["Be", 0.9107, 0.0267, 0.8137], ["O", 0.4333, 0.529, 0.7634], ["O", 0.689, 0.8357, 0.6643], ["O", 0.7164, 0.4541, 0.7719], ["O", 0.928, 0.374, 0.8244], ["Ti", 0.2824, 0.0975, 0.8919], ["Be", 0.7697, 0.2839, 0.8337], ["Be", 0.8013, 0.8206, 0.8299], ["O", 0.0729, 0.8973, 0.9163], ["O", 0.3362, 0.6524, 0.9593], ["O", 0.6838, 0.2474, 0.8622], ["O", 0.3183, 0.3795, 0.7033], ["Be", 0.051, 0.9858, 0.8487], ["O", 0.5841, 0.0063, 0.7601], ["O", 0.1942, 0.8588, 0.6634], ["Be", 0.1957, 0.8874, 0.9302], ["Be", 0.0796, 0.4478, 0.8352], ["Be", 0.623, 0.3442, 0.7945], ["O", 0.7174, 0.1856, 0.8054], ["O", 0.9776, 0.9344, 0.6664], ["O", 0.0062, 0.3614, 0.7101]]}, "structure_after_r2scan": {"lattice_angstrom": [[9.567, 5.524, 0.0], [-9.567, 5.524, 0.0], [0.0, 0.0, 44.992]], "sites_fractional": [["Ga", 0.9958, 0.4986, 0.623], ["Ga", 0.1708, 0.838, 0.6225], ["Ga", 0.9966, 0.9954, 0.6251], ["Ga", 0.1586, 0.3318, 0.6228], ["Ga", 0.3384, 0.6722, 0.6247], ["Ga", 0.33, 0.1734, 0.6243], ["Ga", 0.4995, 0.5032, 0.6224], ["Ga", 0.6655, 0.8346, 0.6234], ["Ga", 0.4957, 0.0053, 0.6225], ["Ga", 0.6623, 0.3335, 0.6233], ["Ga", 0.8371, 0.6677, 0.6231], ["Ga", 0.8314, 0.1689, 0.6228], ["N", 0.1676, 0.6672, 0.6107], ["N", 0.3317, 0.0074, 0.6086], ["N", 0.1593, 0.1635, 0.6099], ["N", 0.3298, 0.5008, 0.61], ["N", 0.5014, 0.8394, 0.6093], ["N", 0.4973, 0.3354, 0.6085], ["N", 0.67, 0.6697, 0.6096], ["N", 0.8342, 0.002, 0.6103], ["N", 0.665, 0.1679, 0.6089], ["N", 0.8306, 0.5002, 0.6087], ["N", 0.0013, 0.8342, 0.6091], ["N", 0.9955, 0.3339, 0.608], ["Ga", 0.167, 0.6664, 0.5664], ["Ga", 0.3333, 0.0017, 0.5656], ["Ga", 0.1656, 0.1657, 0.5663], ["Ga", 0.3326, 0.5001, 0.5662], ["Ga", 0.5003, 0.8343, 0.566], ["Ga", 0.4996, 0.3332, 0.5657], ["Ga", 0.6675, 0.667, 0.566], ["Ga", 0.8341, 0.0006, 0.5664], ["Ga", 0.6665, 0.167, 0.5657], ["Ga", 0.8327, 0.4998, 0.5657], ["Ga", 0.0002, 0.8337, 0.5658], ["Ga", 0.9994, 0.3334, 0.5654], ["N", 0.0, 0.5, 0.5517], ["N", 0.1667, 0.8333, 0.5517], ["N", 0.0, 0.0, 0.5517], ["N", 0.1667, 0.3333, 0.5517], ["N", 0.3333, 0.6667, 0.5517], ["N", 0.3333, 0.1667, 0.5517], ["N", 0.5, 0.5, 0.5517], ["N", 0.6667, 0.8333, 0.5517], ["N", 0.5, 0.0, 0.5517], ["N", 0.6667, 0.3333, 0.5517], ["N", 0.8333, 0.6667, 0.5517], ["N", 0.8333, 0.1667, 0.5517], ["Ga", 0.0, 0.5, 0.5082], ["Ga", 0.1667, 0.8333, 0.5082], ["Ga", 0.0, 0.0, 0.5082], ["Ga", 0.1667, 0.3333, 0.5082], ["Ga", 0.3333, 0.6667, 0.5082], ["Ga", 0.3333, 0.1667, 0.5082], ["Ga", 0.5, 0.5, 0.5082], ["Ga", 0.6667, 0.8333, 0.5082], ["Ga", 0.5, 0.0, 0.5082], ["Ga", 0.6667, 0.3333, 0.5082], ["Ga", 0.8333, 0.6667, 0.5082], ["Ga", 0.8333, 0.1667, 0.5082], ["N", 0.1667, 0.6667, 0.4939], ["N", 0.3333, 1.0, 0.4939], ["N", 0.1667, 0.1667, 0.4939], ["N", 0.3333, 0.5, 0.4939], ["N", 0.5, 0.8333, 0.4939], ["N", 0.5, 0.3333, 0.4939], ["N", 0.6667, 0.6667, 0.4939], ["N", 0.8333, 1.0, 0.4939], ["N", 0.6667, 0.1667, 0.4939], ["N", 0.8333, 0.5, 0.4939], ["N", 0.0, 0.8333, 0.4939], ["N", 1.0, 0.3333, 0.4939], ["Ga", 0.1667, 0.6667, 0.4504], ["Ga", 0.3333, 1.0, 0.4504], ["Ga", 0.1667, 0.1667, 0.4504], ["Ga", 0.3333, 0.5, 0.4504], ["Ga", 0.5, 0.8333, 0.4504], ["Ga", 0.5, 0.3333, 0.4504], ["Ga", 0.6667, 0.6667, 0.4504], ["Ga", 0.8333, 1.0, 0.4504], ["Ga", 0.6667, 0.1667, 0.4504], ["Ga", 0.8333, 0.5, 0.4504], ["Ga", 0.0, 0.8333, 0.4504], ["Ga", 1.0, 0.3333, 0.4504], ["N", 0.0, 0.5, 0.4362], ["N", 0.1667, 0.8333, 0.4362], ["N", 0.0, 0.0, 0.4362], ["N", 0.1667, 0.3333, 0.4362], ["N", 0.3333, 0.6667, 0.4362], ["N", 0.3333, 0.1667, 0.4362], ["N", 0.5, 0.5, 0.4362], ["N", 0.6667, 0.8333, 0.4362], ["N", 0.5, 0.0, 0.4362], ["N", 0.6667, 0.3333, 0.4362], ["N", 0.8333, 0.6667, 0.4362], ["N", 0.8333, 0.1667, 0.4362], ["Ga", 0.0, 0.5, 0.3927], ["Ga", 0.1667, 0.8333, 0.3927], ["Ga", 0.0, 0.0, 0.3927], ["Ga", 0.1667, 0.3333, 0.3927], ["Ga", 0.3333, 0.6667, 0.3927], ["Ga", 0.3333, 0.1667, 0.3927], ["Ga", 0.5, 0.5, 0.3927], ["Ga", 0.6667, 0.8333, 0.3927], ["Ga", 0.5, 0.0, 0.3927], ["Ga", 0.6667, 0.3333, 0.3927], ["Ga", 0.8333, 0.6667, 0.3927], ["Ga", 0.8333, 0.1667, 0.3927], ["N", 0.1667, 0.6667, 0.3785], ["N", 0.3333, 1.0, 0.3785], ["N", 0.1667, 0.1667, 0.3785], ["N", 0.3333, 0.5, 0.3785], ["N", 0.5, 0.8333, 0.3785], ["N", 0.5, 0.3333, 0.3785], ["N", 0.6667, 0.6667, 0.3785], ["N", 0.8333, 1.0, 0.3785], ["N", 0.6667, 0.1667, 0.3785], ["N", 0.8333, 0.5, 0.3785], ["N", 0.0, 0.8333, 0.3785], ["N", 1.0, 0.3333, 0.3785], ["H", 0.3333, 1.0, 0.3558], ["H", 0.1667, 0.1667, 0.3558], ["H", 0.3333, 0.5, 0.3558], ["H", 0.5, 0.8333, 0.3558], ["H", 0.6667, 0.6667, 0.3558], ["H", 0.6667, 0.1667, 0.3558], ["H", 0.8333, 0.5, 0.3558], ["H", 0.0, 0.8333, 0.3558], ["H", 1.0, 0.3333, 0.3558], ["Ga", 0.002, 0.4961, 0.0001], ["Ga", 0.1695, 0.8255, 0.9974], ["Ga", 0.0074, 0.0021, 0.0029], ["Ga", 0.1704, 0.3317, 0.0014], ["Ga", 0.3335, 0.6623, 0.0013], ["Ga", 0.3372, 0.1669, 0.0014], ["Ga", 0.5027, 0.4983, 0.999], ["Ga", 0.6605, 0.8286, 0.9997], ["Ga", 0.502, 0.0013, 0.9995], ["Ga", 0.665, 0.3287, 0.9988], ["Ga", 0.8332, 0.674, 0.9996], ["Ga", 0.8343, 0.1659, 0.0004], ["N", 0.1671, 0.6628, 0.0146], ["N", 0.332, 0.9954, 0.0131], ["N", 0.1718, 0.1683, 0.0162], ["N", 0.3359, 0.4983, 0.015], ["N", 0.4972, 0.8332, 0.0145], ["N", 0.5038, 0.334, 0.0148], ["N", 0.6657, 0.6659, 0.0152], ["N", 0.833, 0.9966, 0.0129], ["N", 0.6689, 0.1656, 0.0149], ["N", 0.8338, 0.5016, 0.0115], ["N", 0.0065, 0.8321, 0.0137], ["N", 0.0018, 0.3295, 0.0148], ["Ga", 0.1669, 0.6667, 0.0576], ["Ga", 0.3328, 0.9987, 0.057], ["Ga", 0.168, 0.1677, 0.0587], ["Ga", 0.3342, 0.4999, 0.0579], ["Ga", 0.4996, 0.8337, 0.0576], ["Ga", 0.5009, 0.3342, 0.0576], ["Ga", 0.6661, 0.6662, 0.0577], ["Ga", 0.8324, 0.9994, 0.0572], ["Ga", 0.6666, 0.1666, 0.0577], ["Ga", 0.8328, 0.5001, 0.0565], ["Ga", 0.0014, 0.8323, 0.0574], ["Ga", 0.0004, 0.3328, 0.0579], ["N", 0.0, 0.5, 0.072], ["N", 0.1667, 0.8333, 0.072], ["N", 0.0, 0.0, 0.072], ["N", 0.1667, 0.3333, 0.072], ["N", 0.3333, 0.6667, 0.072], ["N", 0.3333, 0.1667, 0.072], ["N", 0.5, 0.5, 0.072], ["N", 0.6667, 0.8333, 0.072], ["N", 0.5, 0.0, 0.072], ["N", 0.6667, 0.3333, 0.072], ["N", 0.8333, 0.6667, 0.072], ["N", 0.8333, 0.1667, 0.072], ["Ga", 0.0, 0.5, 0.1154], ["Ga", 0.1667, 0.8333, 0.1154], ["Ga", 0.0, 0.0, 0.1154], ["Ga", 0.1667, 0.3333, 0.1154], ["Ga", 0.3333, 0.6667, 0.1154], ["Ga", 0.3333, 0.1667, 0.1154], ["Ga", 0.5, 0.5, 0.1154], ["Ga", 0.6667, 0.8333, 0.1154], ["Ga", 0.5, 0.0, 0.1154], ["Ga", 0.6667, 0.3333, 0.1154], ["Ga", 0.8333, 0.6667, 0.1154], ["Ga", 0.8333, 0.1667, 0.1154], ["N", 0.1667, 0.6667, 0.1297], ["N", 0.3333, 1.0, 0.1297], ["N", 0.1667, 0.1667, 0.1297], ["N", 0.3333, 0.5, 0.1297], ["N", 0.5, 0.8333, 0.1297], ["N", 0.5, 0.3333, 0.1297], ["N", 0.6667, 0.6667, 0.1297], ["N", 0.8333, 1.0, 0.1297], ["N", 0.6667, 0.1667, 0.1297], ["N", 0.8333, 0.5, 0.1297], ["N", 0.0, 0.8333, 0.1297], ["N", 1.0, 0.3333, 0.1297], ["Ga", 0.1667, 0.6667, 0.1732], ["Ga", 0.3333, 1.0, 0.1732], ["Ga", 0.1667, 0.1667, 0.1732], ["Ga", 0.3333, 0.5, 0.1732], ["Ga", 0.5, 0.8333, 0.1732], ["Ga", 0.5, 0.3333, 0.1732], ["Ga", 0.6667, 0.6667, 0.1732], ["Ga", 0.8333, 1.0, 0.1732], ["Ga", 0.6667, 0.1667, 0.1732], ["Ga", 0.8333, 0.5, 0.1732], ["Ga", 0.0, 0.8333, 0.1732], ["Ga", 1.0, 0.3333, 0.1732], ["N", 0.0, 0.5, 0.1874], ["N", 0.1667, 0.8333, 0.1874], ["N", 0.0, 0.0, 0.1874], ["N", 0.1667, 0.3333, 0.1874], ["N", 0.3333, 0.6667, 0.1874], ["N", 0.3333, 0.1667, 0.1874], ["N", 0.5, 0.5, 0.1874], ["N", 0.6667, 0.8333, 0.1874], ["N", 0.5, 0.0, 0.1874], ["N", 0.6667, 0.3333, 0.1874], ["N", 0.8333, 0.6667, 0.1874], ["N", 0.8333, 0.1667, 0.1874], ["Ga", 0.0, 0.5, 0.2309], ["Ga", 0.1667, 0.8333, 0.2309], ["Ga", 0.0, 0.0, 0.2309], ["Ga", 0.1667, 0.3333, 0.2309], ["Ga", 0.3333, 0.6667, 0.2309], ["Ga", 0.3333, 0.1667, 0.2309], ["Ga", 0.5, 0.5, 0.2309], ["Ga", 0.6667, 0.8333, 0.2309], ["Ga", 0.5, 0.0, 0.2309], ["Ga", 0.6667, 0.3333, 0.2309], ["Ga", 0.8333, 0.6667, 0.2309], ["Ga", 0.8333, 0.1667, 0.2309], ["N", 0.1667, 0.6667, 0.2451], ["N", 0.3333, 1.0, 0.2451], ["N", 0.1667, 0.1667, 0.2451], ["N", 0.3333, 0.5, 0.2451], ["N", 0.5, 0.8333, 0.2451], ["N", 0.5, 0.3333, 0.2451], ["N", 0.6667, 0.6667, 0.2451], ["N", 0.8333, 1.0, 0.2451], ["N", 0.6667, 0.1667, 0.2451], ["N", 0.8333, 0.5, 0.2451], ["N", 0.0, 0.8333, 0.2451], ["N", 1.0, 0.3333, 0.2451], ["H", 0.3333, 1.0, 0.2678], ["H", 0.1667, 0.1667, 0.2678], ["H", 0.3333, 0.5, 0.2678], ["H", 0.5, 0.8333, 0.2678], ["H", 0.6667, 0.6667, 0.2678], ["H", 0.6667, 0.1667, 0.2678], ["H", 0.8333, 0.5, 0.2678], ["H", 0.0, 0.8333, 0.2678], ["H", 1.0, 0.3333, 0.2678], ["O", 0.5004, 0.3223, 0.9136], ["Be", 0.9927, 0.2235, 0.7681], ["Be", 0.8605, 0.9514, 0.8814], ["Be", 0.2021, 0.2574, 0.6809], ["Be", 0.0379, 0.8246, 0.6765], ["O", 0.8223, 0.1856, 0.6646], ["O", 0.6658, 0.6649, 0.9149], ["Be", 0.3402, 0.2045, 0.8285], ["O", 0.9388, 0.1652, 0.7996], ["Be", 0.6798, 0.6833, 0.8819], ["O", 0.381, 0.1964, 0.8615], ["O", 0.9667, 0.5967, 0.7879], ["Be", 0.0538, 0.5124, 0.7142], ["Be", 0.9903, 0.471, 0.7911], ["O", 0.4562, 0.833, 0.9168], ["N", 0.3307, 0.9898, 0.9118], ["Ti", 0.317, 0.7046, 0.8238], ["O", 0.7007, 0.1394, 0.914], ["Be", 0.6672, 0.1655, 0.947], ["O", 0.4433, 0.2763, 0.7216], ["Be", 0.6549, 0.6822, 0.9492], ["O", 0.5269, 0.0168, 0.9589], ["Be", 0.216, 0.6258, 0.8816], ["O", 0.4769, 0.0321, 0.663], ["Be", 0.0704, 0.4386, 0.8976], ["O", 0.7311, 0.9317, 0.8218], ["O", 0.5866, 0.9738, 0.8663], ["N", 0.6486, 0.3327, 0.6655], ["O", 0.1784, 0.1777, 0.9143], ["O", 0.4766, 0.8688, 0.8131], ["Be", 0.1059, 0.7321, 0.7861], ["Be", 0.8373, 0.1336, 0.9237], ["Ti", 0.7181, 0.9635, 0.7345], ["O", 0.1459, 0.5938, 0.9113], ["O", 0.2031, 0.7907, 0.8134], ["O", 0.9337, 0.3441, 0.7683], ["N", 0.7105, 0.2559, 0.721], ["O", 0.3798, 0.733, 0.7627], ["Be", 0.3396, 0.4956, 0.9505], ["O", 0.3862, 0.7038, 0.6645], ["Be", 0.9798, 0.3246, 0.6764], ["O", 0.1552, 0.7789, 0.7527], ["O", 0.1228, 0.4862, 0.8646], ["O", 0.3424, 0.1838, 0.9607], ["Be", 0.4855, 0.8615, 0.7793], ["O", 0.6761, 0.4888, 0.7089], ["O", 0.5042, 0.511, 0.6633], ["Be", 0.1631, 0.6254, 0.9455], ["Ti", 0.2902, 0.4415, 0.791], ["O", 0.7834, 0.8105, 0.8657], ["Be", 0.2012, 0.1734, 0.9502], ["O", 0.6143, 0.7971, 0.9599], ["O", 0.0007, 0.0711, 0.8677], ["Be", 0.4888, 0.9678, 0.7267], ["Be", 0.2185, 0.9316, 0.8269], ["Be", 0.9724, 0.3363, 0.946], ["O", 0.8684, 0.128, 0.7428], ["O", 0.8177, 0.739, 0.9618], ["O", 0.3466, 0.9404, 0.7149], ["O", 0.3385, 0.7431, 0.8638], ["O", 0.6308, 0.2836, 0.959], ["Be", 0.3424, 0.1079, 0.7775], ["O", 0.152, 0.9487, 0.8556], ["O", 0.8889, 0.6706, 0.6644], ["Ti", 0.5361, 0.5202, 0.8294], ["O", 0.0561, 0.0357, 0.963], ["O", 0.5068, 0.2013, 0.7731], ["Be", 0.5439, 0.8016, 0.6851], ["N", 0.0141, 0.2907, 0.9141], ["O", 0.3389, 0.335, 0.8135], ["Be", 0.0224, 0.1412, 0.9002], ["O", 0.063, 0.8649, 0.7116], ["Be", 0.859, 0.2483, 0.7986], ["Be", 0.0084, 0.9726, 0.7048], ["Be", 0.2564, 0.7161, 0.743], ["O", 0.1134, 0.3106, 0.6628], ["Be", 0.9965, 0.7253, 0.7334], ["Be", 0.6101, 0.9375, 0.8345], ["Be", 0.5428, 0.2719, 0.857], ["Ti", 0.2473, 0.234, 0.7342], ["O", 0.1518, 0.5125, 0.805], ["O", 0.2053, 0.3316, 0.9604], ["Be", 0.8364, 0.5927, 0.7748], ["O", 0.6626, 0.7991, 0.7572], ["O", 0.3208, 0.4638, 0.9148], ["Be", 0.5903, 0.1235, 0.779], ["Ti", 0.5022, 0.3679, 0.6826], ["Be", 0.6505, 0.1199, 0.8823], ["Be", 0.1782, 0.3249, 0.9228], ["Be", 0.4656, 0.8554, 0.8836], ["Be", 0.4756, 0.7672, 0.945], ["O", 0.8357, 0.2002, 0.9594], ["Be", 0.2119, 0.9278, 0.7325], ["O", 0.1171, 0.1321, 0.7064], ["O", 0.9452, 0.9233, 0.8183], ["N", 0.4959, 0.6826, 0.7129], ["O", 0.8373, 0.8916, 0.7147], ["O", 0.2113, 0.6052, 0.7183], ["Be", 0.441, 0.9563, 0.9298], ["O", 0.1744, 0.7806, 0.9566], ["Ti", 0.3417, 0.5692, 0.6958], ["O", 0.5792, 0.3628, 0.8266], ["O", 0.6876, 0.6589, 0.8159], ["O", 0.0361, 0.4835, 0.9605], ["N", 0.87, 0.002, 0.916], ["Be", 0.8118, 0.8724, 0.6797], ["Ti", 0.4988, 0.4808, 0.9155], ["O", 0.9608, 0.4596, 0.6632], ["Be", 0.7829, 0.778, 0.7433], ["O", 0.2993, 0.0711, 0.8094], ["Ti", 0.9317, 0.8993, 0.9368], ["Be", 0.8747, 0.2794, 0.7348], ["N", 0.5041, 0.5167, 0.9573], ["Ti", 0.8293, 0.5029, 0.6847], ["O", 0.1597, 0.2864, 0.7627], ["N", 0.6056, 0.9693, 0.7039], ["Ti", 0.6607, 0.1546, 0.6842], ["O", 0.5537, 0.5442, 0.8688], ["O", 0.9569, 0.5792, 0.7163], ["Ti", 0.6215, 0.3455, 0.7378], ["O", 0.3995, 0.5904, 0.8206], ["Be", 0.4907, 0.2628, 0.9451], ["O", 0.3248, 0.2256, 0.6637], ["Be", 0.4909, 0.6723, 0.7498], ["Be", 0.333, 0.9399, 0.68], ["O", 0.243, 0.0693, 0.7507], ["O", 0.8675, 0.7115, 0.7523], ["Be", 0.884, 0.0213, 0.8126], ["O", 0.4238, 0.5173, 0.7647], ["O", 0.6767, 0.8327, 0.6642], ["O", 0.7018, 0.4459, 0.7729], ["O", 0.9081, 0.3705, 0.8246], ["Ti", 0.2471, 0.0633, 0.8905], ["Be", 0.7502, 0.2843, 0.8344], ["Be", 0.7825, 0.8178, 0.8297], ["O", 0.0637, 0.8883, 0.9148], ["O", 0.328, 0.6396, 0.9591], ["O", 0.6628, 0.2417, 0.8625], ["O", 0.3012, 0.3788, 0.7046], ["Be", 0.0311, 0.9768, 0.8468], ["O", 0.5604, 0.9955, 0.7595], ["O", 0.1863, 0.8643, 0.6633], ["Be", 0.1835, 0.8713, 0.9289], ["Be", 0.0602, 0.4413, 0.8349], ["Be", 0.6128, 0.328, 0.7958], ["O", 0.6939, 0.1989, 0.8037], ["O", 0.9657, 0.9334, 0.6665], ["O", 0.9877, 0.3552, 0.7103]]}, "definitions": "The barrier for holes is the channel's valence edge less the insulator's, and that for electrons is the insulator's conduction edge less the channel's. By our own rule, the glass's valence edge passes over one filled level for every 20 anions, which in oxides usually puts it 0.2 to 0.7 eV under the highest, and with nitrogen can put it further. Its conduction edge passes over up to as many empty levels that are spread over fewer than ten atoms.", "run_times": ["r²SCAN and HSE06 on the channel's crystal (4 atoms): 11 s on 16 vCPUs (Intel Xeon).", "melt, quench and vibrations of the glass with PET-MAD, 6 runs (139 atoms): 2,732 to 3,923 s each on 4 vCPUs (AMD EPYC, Intel Xeon).", "r²SCAN relaxation of the glass in the DFT code, 6 runs (139 atoms): 199 to 431 s each on 16 vCPUs (AMD EPYC, Intel Xeon).", "levels of the glass in the DFT code, once with HSE06 and twice with dielectric-dependent PBE0, 6 runs (139 atoms): 222 to 507 s each on 16 vCPUs (AMD EPYC, Intel Xeon).", "melt and quench of the insulator on the channel with PET-MAD, 10 runs (316 atoms): 957 to 1,997 s each on 16 vCPUs (AMD EPYC, Intel Xeon).", "r²SCAN relaxation of the stack in the DFT code, 10 runs (406 atoms): 292 to 930 s each on 16 vCPUs (AMD EPYC, Intel Xeon)."]}